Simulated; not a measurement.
{"formula": "Ga4SiO8", "space_group": "C2/m", "property": "point defect", "of": {"defect": "Al on Si's site"}, "method": {"name": "HSE06 supercell at one k-point, with the atoms held where r²SCAN left them after a search in PBEsol, and corrected for its size", "program": "VASP 6.6.1, with our DFT code for the band gap and the permittivities, and pydefect 0.10.1 for the correction", "known_error": "Only two deep acceptors' levels were checked, which were 0.06 and 0.13 eV deeper than measured; it binds localised holes less deeply than our study in r²SCAN, by up to 2 eV in the widest gaps."}, "notes": ["Charges from +1 to −1 were calculated, in a supercell of 78 atoms whose images lie 9.6 Å apart. There, at one mean-value k-point, away from Γ, VASP relaxed ten defect structures with PBEsol, and then, with r²SCAN, the best at each charge that the defect held. A relaxation stops, often at its first step in the second functional, once it is predicted to gain under 4 meV more in the first or 8 meV in the second, and that gain is counted. One that runs out of steps may have up to 50 meV left. The size correction (after Kumagai and Oba) uses a static permittivity of 8.8 to 12.5 by axis.", "This Al has no valence electron left to give once the defect's charge is −1, so at +1 the further holes are on the host's atoms. Only the nearest neighbours are listed, so longer bonds may be left out.", "The remaining notes are on the crystal's structure and ground state.", "The gap in r²SCAN is typically 20 to 30% too narrow, by our tests."], "caution": "Some of these results are doubtful; see the notes after them.", "values": {"host_band_gap_eV": 4.59, "stable_charges": [1, 0, -1], "further_charges_may_be_stable": true, "transition_levels": [{"charges": "+1/0", "above_valence_band_eV": 0.48, "below_conduction_band_eV": 4.11}, {"charges": "0/-1", "above_valence_band_eV": 0.69, "below_conduction_band_eV": 3.91}]}, "structure": {"cell": {"a": 12.291, "b": 2.942, "c": 9.311, "beta": 126.2}, "sites": [["Ga", "4i", 0.2435, 0, 0.6434], ["Ga", "4i", 0.461, 0, 0.2774], ["Si", "2a", 0, 0, 0], ["O", "4i", 0.1156, 0, 0.7031], ["O", "4i", 0.1523, 0, 0.2066], ["O", "4i", 0.3544, 0, 0.5367], ["O", "4i", 0.4447, 0, 0.0681]], "relaxed_in": "r²SCAN", "starting_structure": "a calculated one from the Alexandria database"}, "ground_state": {"method": "r²SCAN", "program": "our DFT code", "energy_above_hull_meV_per_atom": 65, "magnetic_order": "none"}, "notes_on_the_results": {"notes": ["VASP then ran HSE06 on four of the defect's structures and on the perfect cell, with the atoms held. Those are the states that were stable in r²SCAN or might become so, and the hybrid hasn't tested any other charge. The valence-band top is the perfect cell's highest level, moved by r²SCAN's step from its k-point to the true top, and the gap of 4.6 eV is HSE06's by our DFT code.", "As the Fermi level rises through the gap, the defect's charge goes from +1 to 0, then −1. (+1/0) lies 0.48 eV above the valence-band top and 4.11 eV below the conduction-band bottom. (0/−1) lies 0.69 eV above the valence-band top and 3.91 eV below the conduction-band bottom.", "Counting from the valence-band top, the study from r²SCAN's energies, in the same gap, has (0/−1) at 1.24 eV. That study's energy at a charge of 0 isn't plain r²SCAN's, whose self-interaction tends to spread a carrier. The trapped hole's energy is taken from its orbital, as calculated in the same structure without that carrier.", "At a charge of −1, it has 6 O at 1.79 to 2.00 Å, where Si had 6 O at 1.72 to 1.88 Å. At a charge of 0, with one unpaired electron and 69% of the atoms' spin on one O, it has 6 O at 1.77 to 2.15 Å, where Si had 6 O at 1.72 to 1.88 Å. At a charge of +1, it has 5 O at 1.72 to 1.93 Å, where Si had 6 O at 1.72 to 1.88 Å (of which 1 O is now 2.16 Å away), and lies 0.3 Å off the site, and one O atom has moved 0.9 Å off its site, and two O have formed a bond of 1.53 Å.", "At a charge of +1, HSE06 leaves a force of 1.1 eV/Å, net of any in the perfect cell, on an atom, so that state might gain up to some tenths of an eV by relaxing. With self-interaction taken out, the study in r²SCAN traps a hole 1.24 eV from the valence-band top, at a charge of 0. Methods can differ by half an eV or more on such a carrier, even on one structure.", "No starting structure put a second hole into the first one's distortion, so a state with two may lie lower than any here, which would deepen its level or add one.", "The charge 0 is stable by only 0.10 eV, which is within this method's error, so it may not be stable at all. In the study in r²SCAN, the last hole at a charge of +1 is bound hardly more deeply, if at all, than one that traps itself in the perfect crystal, which gains 0.70 eV with its self-interaction avoided. So it may belong or pass to the host, and that charge may not be stable. HSE06 often makes so wide a gap too narrow, by a few tenths of an eV or, in the widest, by over 2 eV, so levels may lie further from one edge or both than is given, and one just inside the true gap may be missed."]}, "run_times": {"this_property": ["Our DFT code, r²SCAN single point (13 atoms, 81 k-points): 6 s on 4 vCPUs (AMD EPYC).", "Our DFT code, HSE06 single point with band energies (13 atoms, 48 k-points, bands at 1 k-point): 34 s on 16 vCPUs (AMD EPYC).", "Our DFT code, r²SCAN single point with band energies (13 atoms, 144 k-points, bands at 4 k-points): 9 s on 4 vCPUs (AMD EPYC).", "Our DFT code, r²SCAN DFPT Γ-point phonons, permittivity and Born charges with their ground state (13 atoms, 81 k-points, further k-points of its own for the field's response): 24 s on 16 vCPUs (AMD EPYC).", "pydefect, finite-size charge corrections, 19 runs: 2 to 3 s each on 4 vCPUs (AMD EPYC), summing to 53 s.", "Its runs, timed or not, include those on the perfect crystal, and the semilocal search for the defect's structures."]}}